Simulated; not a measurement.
{"formula": "Na2LiBr3", "space_group": "Immm", "property": "Bader charges", "method": {"name": "r²SCAN+rVV10, with Bader's analysis of the density", "program": "our DFT code", "known_error": "In our tests on over 100 crystals, our DFT code's and VASP's mean charges of an element differed by 0.01 e in the median, and by about 0.3 e at most, in perchlorates, where our DFT code's match a calculation with all the electrons."}, "notes": ["A Bader charge is not an oxidation state: in a salt it's usually smaller, and in an alloy it also counts how the atoms share the space.", "Our own script averages the atoms' charges, and gives any maximum of the density on a bond between two like atoms of a non-metal or metalloid to those atoms.", "The remaining notes are on the crystal's structure and ground state.", "The gap of a halide in r²SCAN+rVV10 is typically 25 to 35% too narrow, by our tests."], "structure": {"cell": {"a": 4.044, "b": 5.795, "c": 12.223}, "sites": [["Na", "4i", 0, 0, 0.3313], ["Li", "2a", 0, 0, 0], ["Br", "2d", 0.5, 0, 0.5], ["Br", "4j", 0.5, 0, 0.1559]], "relaxed_in": "r²SCAN+rVV10", "starting_structure": "a calculated one from the Alexandria database"}, "values": {"mean_charges_e": {"Na": 0.87, "Li": 0.92, "Br": -0.89}, "mean_basin_volumes_Å3": {"Na": 9.2, "Li": 4.2, "Br": 40.2}}, "ground_state": {"method": "r²SCAN+rVV10", "program": "our DFT code", "energy_above_hull_meV_per_atom": 13, "magnetic_order": "none"}, "run_times": {"this_property": ["Our DFT code, r²SCAN+rVV10 single point with Bader charges (6 atoms, 243 k-points): 15 s on 4 vCPUs (Intel Xeon)."]}}